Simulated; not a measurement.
{"formula": "RhIn8Bi2", "space_group": "Cm", "property": "orbital make-up of the electronic states", "method": {"name": "r²SCAN, with Löwdin's projections of the states", "program": "our DFT code", "known_error": "In our tests on 61 crystals, our DFT code and VASP agreed within 0.05 eV on a centre and 1 point on a share nine times in ten, but another choice of orbitals often changes a share by 10 to 60% of itself, and typically moves a centre by 0.1 eV, or by 0.3 for an early metal's d and 0.7 for a metal's p."}, "notes": ["Our DFT code projects the states on free atoms' orbitals, made orthogonal by Löwdin's method, and our own script averages over energy, so counts and shares are approximate.", "A shell's centre is the mean energy of the middle 80% of its filled states, over all its element's atoms, and its marks are the means around their 10% and 90% points. Its count includes its share of the bonds, so a formally empty shell has one too.", "Energies are from the Fermi level, and states are counted down to −12 eV, or −17 for In 5s, In 5p, Bi 6s and Bi 6p. A shell may have gaps between its marks, so its centre is a mean and needn't be a level. Weight in a distant band can pull a mark far out, and the centre too.", "Densities of states are of both spins, and are converged to about 5%, except beside narrow peaks and in dips. Those at the Fermi level are averaged over about 0.1 eV, so beside a steep edge they take in its tail.", "The rest of the states lies in shells that aren't named, such as most elements' outer s, or in no orbital, as between the atoms. Most metals' empty p shells aren't projected on, so their neighbours' counts and shares take in part of that weight.", "These states are calculated without spin–orbit coupling, which would split Bi 6p and In 5p."], "structure": {"cell": {"a": 18.221, "b": 4.206, "c": 8.612, "beta": 118.77}, "sites": [["Rh", "2a", 0, 0, 0], ["In", "2a", 0.0304, 0, 0.3509], ["In", "2a", 0.1269, 0, 0.9111], ["In", "2a", 0.2508, 0, 0.4543], ["In", "2a", 0.4098, 0, 0.3935], ["In", "2a", 0.4045, 0, 0.0444], ["In", "2a", 0.4754, 0, 0.7691], ["In", "2a", 0.6086, 0, 0.1942], ["In", "2a", 0.8295, 0, 0.7567], ["Bi", "2a", 0.6402, 0, 0.6493], ["Bi", "2a", 0.7691, 0, 0.1544]], "relaxed_in": "r²SCAN", "starting_structure": "a calculated one from the Alexandria database"}, "values": {"filled_shells": {"Rh 4d": {"electrons_per_atom": 8.5, "centre_eV": -2.46, "lower_mark_eV": -4.2, "upper_mark_eV": -1.1}, "In 5s": {"electrons_per_atom": 1.2, "centre_eV": -5.16, "lower_mark_eV": -8.3, "upper_mark_eV": -1.3}, "In 5p": {"electrons_per_atom": 1.8, "centre_eV": -3.47, "lower_mark_eV": null, "upper_mark_eV": -0.6}, "Bi 6s": {"electrons_per_atom": 1.8, "centre_eV": -10.72, "lower_mark_eV": -11.9, "upper_mark_eV": -4.8}, "Bi 6p": {"electrons_per_atom": 3.1, "centre_eV": -2.65, "lower_mark_eV": -6.3, "upper_mark_eV": -0.6}}, "states_at_the_fermi_level_per_eV_per_atom": 0.46, "mean_states_per_eV_per_atom_in_ranges_from_the_fermi_level": {"−1.5 to 0 eV": 0.51, "−0.3 to 0 eV": 0.42, "0 to 0.3 eV": 0.44, "0 to 1.5 eV": 0.45}, "shares_at_the_fermi_level_percent": {"In 5p": 47, "Bi 6p": 20, "In 5s": 18, "Rh 4d": 10, "Bi 6s": 2, "the rest": 3}, "states_at_the_fermi_level_per_eV_per_atom_of_its_element": {"Rh 4d": 0.49, "In 5s": 0.12, "In 5p": 0.3, "Bi 6s": 0.048, "Bi 6p": 0.49}}, "ground_state": {"method": "r²SCAN", "program": "our DFT code", "energy_above_hull_meV_per_atom": 92, "magnetic_order": "none"}, "notes_on_the_results": {"notes": ["Part of In 5p lies far down, among the s bands, which pull its lower mark down to −8.8 eV, so that isn't given as a value.", "Within 1.5 eV of the Fermi level the density of states, per eV and atom and averaged over about 0.1 eV, is highest (0.60) at −1.40 eV. Within 1.5 eV of the Fermi level it is lowest (0.40) at +0.30 eV."]}, "run_times": {"this_property": ["Our DFT code, r²SCAN single point with density of states (11 atoms, 405 k-points, 2,304-point k-mesh for the density of states): 3.3 min on 16 vCPUs (AMD EPYC)."]}}